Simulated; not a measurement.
{"formula": "NbVGa2", "space_group": "P4/mmm", "property": "orbital make-up of the electronic states", "method": {"name": "r²SCAN, with Löwdin's projections of the states", "program": "our DFT code", "known_error": "In our tests on 61 crystals, our DFT code and VASP agreed within 0.05 eV on a centre and 1 point on a share nine times in ten, but another choice of orbitals often changes a share by 10 to 60% of itself, and typically moves a centre by 0.1 eV, or by 0.3 for an early metal's d and 0.7 for a metal's p."}, "notes": ["Our DFT code projects the states on free atoms' orbitals, made orthogonal by Löwdin's method, and our own script averages over energy, so counts and shares are approximate.", "A shell's centre is the mean energy of the middle 80% of its filled states, over all its element's atoms, and its marks are the means around their 10% and 90% points. Its count includes its share of the bonds, so a formally empty shell has one too.", "Energies are from the Fermi level, and states are counted down to −17 eV. A shell may have gaps between its marks, so its centre is a mean and needn't be a level. Weight in a distant band can pull a mark far out, and the centre too.", "Densities of states are of both spins, and are converged to about 5%, except beside narrow peaks and in dips. Those at the Fermi level are averaged over about 0.1 eV, so beside a steep edge they take in its tail.", "The rest of the states lies in shells that aren't named, such as most elements' outer s, or in no orbital, as between the atoms. Most metals' empty p shells aren't projected on, so their neighbours' counts and shares take in part of that weight.", "The remaining notes are on the crystal's structure and ground state.", "r²SCAN can give a metal moments that are too large, or that the real one lacks, and can choose the wrong order."], "structure": {"cell": {"a": 3.876, "c": 4.052}, "sites": [["Nb", "1a", 0, 0, 0], ["V", "1c", 0.5, 0.5, 0], ["Ga", "2e", 0, 0.5, 0.5]], "relaxed_in": "r²SCAN", "starting_structure": "a calculated one from the Alexandria database"}, "values": {"filled_shells": {"Nb 4d": {"electrons_per_atom": 4.5, "centre_eV": -2.66, "lower_mark_eV": -6.0, "upper_mark_eV": -0.8}, "V 3d": {"electrons_per_atom": 3.9, "centre_eV": -1.89, "lower_mark_eV": -4.3, "upper_mark_eV": -0.5}, "Ga 4s": {"electrons_per_atom": 1.0, "centre_eV": -7.63, "lower_mark_eV": -10.2, "upper_mark_eV": -4.0}, "Ga 4p": {"electrons_per_atom": 2.3, "centre_eV": -3.95, "lower_mark_eV": -8.4, "upper_mark_eV": -1.5}}, "states_at_the_fermi_level_per_eV_per_atom": 0.42, "mean_states_per_eV_per_atom_in_ranges_from_the_fermi_level": {"−1.5 to 0 eV": 0.52, "−0.3 to 0 eV": 0.36, "0 to 0.3 eV": 0.54, "0 to 1.5 eV": 0.89}, "shares_at_the_fermi_level_percent": {"V 3d": 50, "Nb 4d": 30, "Ga 4p": 12, "Ga 4s": 3, "the rest": 6}, "states_at_the_fermi_level_per_eV_per_atom_of_its_element": {"Nb 4d": 0.5, "V 3d": 0.83, "Ga 4s": 0.023, "Ga 4p": 0.098}}, "ground_state": {"method": "r²SCAN", "program": "our DFT code", "energy_above_hull_meV_per_atom": 73, "magnetic_order": "antiferromagnetic"}, "notes_on_the_results": {"notes": ["Within 1.5 eV of the Fermi level the density of states, per eV and atom and averaged over about 0.1 eV, is highest (1.18) at +0.95 eV. Within 1.5 eV of the Fermi level it is lowest (0.28) at −0.40 eV."]}, "run_times": {"this_property": ["Our DFT code, r²SCAN single point with density of states (8 atoms, 441 k-points, 2,304-point k-mesh for the density of states, spin-polarised): 17 s on 16 vCPUs (AMD EPYC)."]}}